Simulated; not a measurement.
{"formula": "SmPS4", "space_group": "I4_1/acd", "property": "refractive index and optical absorption", "method": {"name": "r²SCAN by independent particles, moved to HSE06's gap, without excitons, local fields, phonons or spin–orbit coupling", "program": "our DFT code", "known_error": "We have no test with 4f electrons held in the core, and in our tests on 54 other crystals with direct gaps over 1.2 eV, it missed the refractive index measured below the gap by 3% on average."}, "notes": ["The 4f electrons of Sm are held in the core, so every transition from or to them is missing, and the real crystal can absorb light below these onsets.", "The onsets share the error of HSE06's gap. In our tests on six semiconductors with 4f electrons in the core, HSE06's gap was narrower than the measured one, mostly an edge of absorption, by 0.35 eV on average and by up to 0.6.", "Coordinates of k are in the reciprocal axes of the conventional cell.", "The remaining notes are on the crystal's structure and ground state.", "Sm is calculated as trivalent, with its 4f electrons held in the core, so their moment and levels are left out. Its PAW file is pslibrary's, regenerated with an added f projector that was set by agreement with VASP.", "Sm's empty 4f level may really lie below the conduction band, and narrow the gap.", "The gap in r²SCAN is usually too narrow, unless a real 4f level lies inside it."], "caution": "The crystal's structure or ground state is in some doubt; see the notes after the results.", "structure": {"origin_choice": 2, "cell": {"a": 10.862, "c": 19.283}, "sites": [["Sm", "8a", 0, 0.25, 0.375], ["Sm", "8b", 0, 0.25, 0.125], ["P", "16e", 0.0377, 0, 0.25], ["S", "32g", 0.0666, 0.0027, 0.8378], ["S", "32g", 0.0906, 0.1131, 0.0024]], "relaxed_in": "r²SCAN", "starting_structure": "a measured one from the Crystallography Open Database"}, "values": {"refractive_index_at_long_wavelengths": 2.34, "electronic_permittivity": 5.49, "refractive_index_at_589_nm": 2.45, "refractive_index_at_589_nm_by_polarisation": {"across c": 2.44, "along c": 2.49}, "birefringence_at_long_wavelengths": 0.042, "birefringence_at_589_nm": 0.049, "abbe_number": 16, "onset_of_direct_absorption_at_1_per_μm_eV": 3.3, "onset_above_band_gap_eV": 0.04, "onset_of_direct_absorption_at_10_per_μm_eV": 4.06, "direct_absorption_at_589_nm_per_μm": 0, "efficiency_of_an_ideal_solar_cell_0.5_μm_thick_by_direct_absorption_percent": 2.1}, "ground_state": {"method": "r²SCAN", "program": "our DFT code", "energy_above_hull_meV_per_atom": 0, "magnetic_order_without_4f_moments": "none"}, "notes_on_the_results": {"notes": ["Every transition is moved up by 0.64 eV, which makes the least direct gap 3.28 eV, as in HSE06. The band gap in HSE06 is 3.26 eV, and without phonons nothing is absorbed between the two.", "The transition across r²SCAN's least direct gap, at a point near k = (0.2, 0, 1), is weak: its Kane energy 2|p|²/m is 0.24 eV, as a mean over polarisations (0.00 across c and 0.70 along c). That is summed over the 2 transitions within about 0.03 eV of the lowest. The first transition at that point whose mean Kane energy is 1 eV or more lies 1.44 eV higher.", "Some polarisation reaches 1 per μm at 3.28 eV, and at 3.48 eV all of them do, a spread of 0.20 eV. By axis, it is first reached at 3.48 eV across c and 3.28 eV along c.", "Up to 10 eV, the mean ε₂, smoothed by 0.1 eV, has peaks of 8.0 at 5.4 eV and 7.7 at 7.8 eV.", "The remaining notes are on the crystal's structure and ground state.", "The crystal's relaxation moved far from the starting structure.", "Learned potentials relaxed some other structures of this formula and put them higher, and DFT didn't calculate them, so one may still be lower."]}, "run_times": {"this_property": ["Our DFT code, HSE06 single point with band energies (48 atoms, 9 k-points, bands at 6 k-points): 7.2 min on 32 vCPUs (AMD EPYC).", "Our DFT code, r²SCAN single point with independent-particle optics (48 atoms, 16 k-points, 408 bands, k·p interpolation between the k-points): 4.2 min on 4 vCPUs (AMD EPYC).", "Our DFT code, r²SCAN single point with independent-particle optics (48 atoms, 16 k-points, 1 k-point for the optics, 133 empty bands): 28 s on 16 vCPUs (AMD EPYC).", "Together these used 4.3 vCPU-hours."]}}